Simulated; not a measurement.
{"formula": "Mg3ZnO4", "space_group": "Cm", "property": "point defect", "of": {"defect": "Mg on Zn's site"}, "method": {"name": "r²SCAN supercell at one k-point, searched from several starting structures in PBEsol, corrected for its size, and set against HSE06's band edges", "program": "VASP 6.6.1, with our DFT code for the band edges and the permittivity, and pydefect 0.10.1 for the correction", "known_error": "This sort of defect wasn't checked systematically, but donors' levels deeper than 0.1 eV were 0.4 eV from measured ones on average, and anion vacancies' 0.6 eV; formation energies were 0.5 eV off for Schottky and Frenkel pairs, nearly all in halides, and a like calculation of neutral oxygen vacancies was 0.8 eV off."}, "notes": ["Charges from +2 to −2 were calculated, in a supercell of 72 atoms whose images lie 9.8 Å apart. There, at one mean-value k-point, away from Γ, VASP relaxed 15 defect structures with PBEsol, and then, with r²SCAN, the best at each charge that the defect held. A relaxation stops, often at its first step in the second functional, once it is predicted to gain under 4 meV more in the first or 8 meV in the second, and that gain is counted. One that runs out of steps may have up to 50 meV left. The size correction (after Kumagai and Oba) uses a static permittivity of 5.9 to 7.2 by axis.", "An electron that might trap itself beside it wasn't sought. Only the nearest neighbours are listed, so longer bonds may be left out. HSE06 often makes so wide a gap too narrow, by a few tenths of an eV or, in the widest, by over 2 eV, so levels may lie further from one edge or both than is given, and one just inside the true gap may be missed. The edges' error also passes into the formation energies of charged states, and of those with a shallow or localised carrier.", "The remaining notes are on the crystal's structure and ground state.", "The gap in r²SCAN is typically 20 to 30% too narrow, by our tests."], "caution": "Some of these results are doubtful; see the notes after them.", "values": {"host_band_gap_eV": 4.32, "stable_charges": [0], "transition_levels": [], "formation_energy_with_fermi_level_at_valence_band_top_eV": {"0": 0.16}, "formation_energy_with_fermi_level_in_mid_gap_eV": 0.16, "growth_for_these_energies": {"favours_the_defect": "most", "chemical_potentials_from_elements_at_0_K_eV": {"Mg": -2.67, "Zn": 0.0}, "in_equilibrium_with": ["the phases into which the crystal would decompose, in its place", "solid MgO from the Materials Project"]}}, "structure": {"cell": {"a": 11.656, "b": 3.274, "c": 5.655, "beta": 119}, "sites": [["Mg", "2a", 0, 0, 0], ["Mg", "2a", 0.2488, 0, 0.915], ["Mg", "2a", 0.498, 0, 0.5028], ["Zn", "2a", 0.7461, 0, 0.4172], ["O", "2a", 0.0554, 0, 0.723], ["O", "2a", 0.3032, 0, 0.3046], ["O", "2a", 0.5503, 0, 0.2197], ["O", "2a", 0.8053, 0, 0.8086]], "relaxed_in": "r²SCAN", "starting_structure": "an ordered model of a disordered alloy, made by putting other elements into a structure from the Materials Project or the Crystallography Open Database and relaxing it with the learned potential PET-OMat"}, "ground_state": {"method": "r²SCAN", "program": "our DFT code", "energy_above_hull_meV_per_atom": 82, "magnetic_order": "none"}, "notes_on_the_results": {"notes": ["Aligned by the mean electrostatic potential, HSE06's valence-band top lies 0.88 eV below r²SCAN's, and its conduction-band bottom 0.25 eV above r²SCAN's, whose gap is 3.20 eV with the supercell's settings. Unless it is said below, a deep level stays put while those edges move, so its depth changes by that edge's shift.", "At a charge of 0, it has 4 O at 1.98 Å, where Zn had 4 O at 1.99 Å. At a charge of +1 the defect has the localised hole. 81% of its orbital is on one O. The O's 4 bonds to Mg, of 1.97 Å, lengthen by between 0.03 and 0.90 Å. The O moves 0.37 Å relative to those neighbours.", "These energies put the crystal 82 meV per atom above its competing phases of other formulas, so it is taken as level with them, which narrows the chemical potentials' range or fixes them.", "The following capture's numbers are only for information, and aren't settled, since the energy of one of its two charges isn't. At a charge of +1 the defect can capture an electron from the conduction-band bottom, which frees 4.15 eV. The atoms then move, by 4.0 amu^½ Å in mass-weighted distance, and give 1.79 eV to phonons, so the emission peaks at 2.36 eV. Of that relaxation, 0.34 eV is the correction for the cell's size, mostly for the ions' polarisation beyond it. The motion and its forces are only those within the cell. By the forces that set off that motion, the phonons' mean energy is 43 meV, and so the Huang–Rhys factor is 42. That makes the band 0.65 eV wide at half its height in the cold, and 0.79 eV at 300 K. The two states' parabolas cross 0.77 eV up, which is the classical barrier to capture without light. Any error in HSE06's gap passes into these energies.", "A hole traps itself beside it by 0.17 eV, and in the perfect crystal by 0.32 eV, so the defect hardly binds it, and the energy and levels at a charge of +1 aren't counted.", "These numbers aren't settled, and are only for information. With the Fermi level at the valence-band top, the formation energy came out at 2.18 eV at a charge of +2 and −0.01 eV at +1. A localised carrier's energy is from an orbital of the distorted cell without it, and moves with its band edge from r²SCAN to HSE06. Counted from the valence-band top, the runs put the level (+1/0) at 0.17 eV.", "O₂ is taken as no richer than at 1000 K and 1 bar, and all else is at 0 K. No growth is in equilibrium with so unstable a crystal. Its own atoms' chemical potentials are on average 0.08 eV higher than those that are used, and one element's may be several times that, which would shift the formation energies, but not the levels.", "The remaining notes are on the crystal's structure and ground state.", "Another structure of this formula, one from the Materials Project in space group Pm-3m, lies 60 meV per atom below the crystal."]}, "run_times": {"this_property": ["Our DFT code, r²SCAN single point (8 atoms, 96 k-points): 5 s on 4 vCPUs (AMD EPYC).", "Our DFT code, HSE06 single point (8 atoms, 48 k-points): 14 s on 16 vCPUs (AMD EPYC).", "Our DFT code, r²SCAN single point with band energies (8 atoms, 225 k-points, bands at 4 k-points): 7 s on 4 vCPUs (AMD EPYC).", "Our DFT code, r²SCAN DFPT Γ-point phonons, permittivity and Born charges with their ground state (8 atoms, 96 k-points, further k-points of its own for the field's response): 18 s on 16 vCPUs (Intel Xeon).", "pydefect, finite-size charge corrections, 16 runs: 2 to 3 s each on 4 vCPUs, summing to 37 s.", "Its runs, timed or not, include those on the perfect crystal, and any on an element, but not those behind its hull of competing phases."]}}